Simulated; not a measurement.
{"kind": "a ferroelectric domain wall's energy and its barrier to moving", "material": "AlN", "phase": "wurtzite (P6₃mc), whose non-polar parent has flat hexagonal layers. That phase is assumed, and needn't be the stable one, nor switch in practice", "condition": "a bulk crystal strained across its polar axis, by −1% in both directions, with c relaxed, as in a film", "wall": "180° wall on (10-10), the zigzag inversion boundary IDB*", "method": "Plane-wave PAW DFT at 0 K, with no applied field and no zero-point energy, in our DFT code, whose builds are named with the runs below. The main method is r²SCAN+rVV10, on whose forces the structures were relaxed. The periodic cell has 36 sites and two walls, and is 24 Å long. Its first two vectors are the single domain's, and its third was free, under that domain's own stress, so that the energies are enthalpies. The two domains were joined at a plane and relaxed, from 3 starts. The learned potential PET-MAD then relaxed 15 shaken or shifted copies of one wall, and found no other low form that passed our tests. The step is a climbing elastic band of 7 images, on which one wall moves by 2.66 Å to its next like place, everywhere at once. PET-MAD relaxed 4 starting paths, and DFT 1 of them, with steps that the potential proposed. All that was done again in r²SCAN and PBEsol, each from its own relaxed crystal. The values in LDA and HSE06 are single points on the main method's structures, stretched to each one's own lattice, which tend to agree better than separate relaxations would. Our DFT code's energies are on a 4×6×1 k-mesh through Γ, where the relaxations had it shifted, at a cutoff of 540 eV (510 in HSE06). Its search for lower electronic states was on for each of those points, which were closed shells, without spin. A real wall moves far more easily, by small nuclei and with the help of heat.", "numerical_checks": "In a few early wurtzites and PbTiO₃, VASP's wall energies and barriers on the same structures lay within 3% of these. In 19 walls a search three times as wide changed no energy by over 0.1%, and lowered no barrier by over 3.4 mJ/m² (7%). In short cells of 17 wurtzites and PbTiO₃ the RPA's wall energies lay 3 to 14% over r²SCAN's, and its barriers within 9%. In AgI, CuI and CuBr its energies were 25 to 290% higher, and its barriers up to 41%. In nine fluorites its energies lay within 3%, but for the Pbca wall's, which were about 10 mJ/m² (35 to 71%) lower, and its barriers were up to 54% higher. In longer cells GaN's values moved by under 1%, and the energy and barrier of PbTiO₃'s 90° wall by 1.5 and 11%.", "series": ["The 180° wall on (10-10), the zigzag inversion boundary IDB*, in bulk AlN that is strained across its polar axis, changing the biaxial strain"], "lab_check": "No measured barrier or binding energy was found, nor any directly measured wall energy, so those are unchecked. The main method met five of six marks on walls' structure and gap, which were set beforehand. At GaN's (10-10) wall one domain's Ga layers lie 7.5 pm along c from the other's N layers, against a measured 8 ± 1 (7% less), and the wall expands by 4.7 pm, against 0 ± 4, which is the miss (1.7% of the planes' spacing; Labat et al., doi:10.1021/acsnano.5b03857). That plane is lower than (11-20), as is seen. The gap there is unchanged within 0.4%, where luminescence suggests a fall of 0.55% (arXiv:1607.04036). That met its mark only barely, so small changes of a gap shouldn't be trusted. In GaN with 31% Sc, the steps between facing columns are 2% larger for the metals, and 15% smaller for N, than those imaged in a film that its authors modelled at that share (arXiv:2312.08645).", "wall_energy_mJ_per_m2": {"r²SCAN+rVV10": 269.1, "r²SCAN": 256.0, "PBEsol": 265.2, "LDA": 279.7, "HSE06": 260.0}, "barrier_to_one_step_mJ_per_m2": {"r²SCAN+rVV10": 595.9, "r²SCAN": 593.4, "PBEsol": 549.3, "LDA": 579.4, "HSE06": 588.6}, "agreement": "The methods agree on the sign of the wall's energy, and span 8% of the largest value. The methods agree on the sign of the barrier, and span 8% of the largest value.", "frame": "The wall lies in the xy plane, with the domain A above it and B below, and a step moves it upwards, so that B grows. From the non-polar parent, A's cations are shifted against its anions towards +x, and B's towards −x, and at a 90° wall both towards +z as well. A row is a line of atoms along x.", "in_r²SCAN+rVV10": {"single_domain": {"lattice_Å": {"a": 3.073, "c": 5.0}, "tensile_stress_GPa": {"a": -5.1, "c": 0.0}, "change_of_polarisation_as_the_wall_passes_by_Berry_phases_µC_per_cm2": 279.4}, "expansion_across_the_wall_pm": 3, "offset_of_A's_cation_lattice_from_B's_along_x_and_y_pm": [70, 0], "rows_across_the_wall": {"columns": "element, height above the wall (Å), shift along x (Å) from the middle of its three anions in the basal plane and the two along c", "rows": ["Al -4.4 -0.604", "Al -3.5 -0.610", "Al -1.8 -0.608", "Al -0.9 -0.494", "Al 0.9 0.494", "Al 1.8 0.608", "Al 3.5 0.610", "Al 4.4 0.604", "Al 6.2 0.605"]}, "bonds_and_charges": {"about": "An ion's neighbours are the counter-ions within 1.27 times the mean of its three shortest bonds.", "in_a_domain": {"Al": {"ions_by_number_of_neighbours": {"4": 2}, "shortest_mean_longest_bond_Å": [1.874, 1.879, 1.895], "least_and_most_Bader_charge": [2.5, 2.5]}, "N": {"least_and_most_Bader_charge": [-2.5, -2.5]}}, "within_2.9_Å_of_the_wall": {"Al": {"ions_by_number_of_neighbours": {"4": 4}, "shortest_mean_longest_bond_Å": [1.856, 1.872, 1.915], "least_and_most_Bader_charge": [2.5, 2.51]}, "N": {"least_and_most_Bader_charge": [-2.51, -2.5]}}, "the_same_at_the_top_of_the_step": {"Al": {"ions_by_number_of_neighbours": {"3": 1, "4": 4}, "shortest_mean_longest_bond_Å": [1.822, 1.864, 1.952], "least_and_most_Bader_charge": [2.49, 2.51]}, "N": {"least_and_most_Bader_charge": [-2.52, -2.48]}}}, "step": {"wall's_area_in_the_cell_Å2": 15.4, "images'_energies_meV": [0, 195, 503, 571, 471, 572, 506, 209, 0], "share_of_the_step's_dipole_by_formal_charges": [0.0, 0.1, 0.23, 0.32, 0.5, 0.68, 0.77, 0.89, 1.0], "furthest_move": "Al, by 0.69 Å", "order": "The cell's 2 moving rows go one after another.", "field_that_would_tilt_every_image_below_the_start_to_first_order_MV_per_cm": 30.0}}, "in_r²SCAN": {"lattice_Å": {"a": 3.076, "c": 5.006}, "tensile_stress_GPa": {"a": -5.1, "c": 0.0}, "change_of_polarisation_as_the_wall_passes_by_Berry_phases_µC_per_cm2": 278.8}, "in_PBEsol": {"lattice_Å": {"a": 3.082, "c": 5.012}, "tensile_stress_GPa": {"a": -4.7, "c": 0.0}, "change_of_polarisation_as_the_wall_passes_by_Berry_phases_µC_per_cm2": 277.3}, "band_edges": {"about": "On the k-mesh, with the potentials lined up in the middles of the domains.", "r²SCAN+rVV10": {"gap_of_a_single_domain_eV": 5.11, "gap_of_the_cell_with_walls_eV": 4.98, "shifts_of_its_valence_and_conduction_edges_eV": [0.1, -0.03]}, "HSE06": {"gap_of_a_single_domain_eV": 5.847, "gap_of_the_cell_with_walls_eV": 5.722, "shifts_of_its_valence_and_conduction_edges_eV": [0.09, -0.03]}}, "structure_in_r²SCAN+rVV10": {"about": "The atoms within 5.5 Å of the plane where the domains were joined, in Å.", "cell": [[5.0, 0.0, 0.0], [0.0, 3.073, 0.0], [0.0, 1.536, 24.005]], "atoms": ["Al -0.442 1.537 -4.441", "N 2.662 1.537 -4.444", "Al 2.054 0.000 -3.563", "N 0.162 0.000 -3.557", "Al -0.446 0.000 -1.776", "N 2.671 0.000 -1.786", "Al 2.068 1.537 -0.930", "N 0.153 1.537 -0.925", "Al 0.251 1.537 0.940", "N 2.166 1.537 0.935", "Al 2.765 3.073 1.786", "N -0.352 3.073 1.796", "Al 0.265 3.073 3.573", "N 2.157 3.073 3.567", "Al 2.760 1.537 4.452", "N -0.343 1.537 4.454"]}, "run_times": ["r²SCAN+rVV10 relaxation of the unit cell in our DFT code, with starts or steps proposed by the learned potential PET-MAD, and its Berry phases, 2 runs (4 atoms): 26 to 28 s each on 8 vCPUs (AMD EPYC).", "r²SCAN+rVV10 relaxations and elastic bands of a clean wall in our DFT code, with starts or steps proposed by the learned potential PET-MAD (36 atoms): 358 s on 8 vCPUs (AMD EPYC).", "r²SCAN+rVV10 single points in our DFT code, with a search for lower electronic states (36 atoms): 31 s on 8 vCPUs (AMD EPYC).", "LDA relaxation of the unit cell in our DFT code, with starts or steps proposed by the learned potential PET-MAD, and its Berry phases, 2 runs (4 atoms): 17 to 21 s each on 8 vCPUs (AMD EPYC).", "LDA single points in our DFT code, with a search for lower electronic states (36 atoms): 13 s on 8 vCPUs (AMD EPYC).", "HSE06 relaxation of the unit cell in our DFT code, with starts or steps proposed by the learned potential PET-MAD, 2 runs (4 atoms): 19 to 30 s each on 8 vCPUs (AMD EPYC).", "HSE06 single points in our DFT code, with a search for lower electronic states (36 atoms): 19 s on one H200.", "r²SCAN relaxation of the unit cell in our DFT code, with starts or steps proposed by the learned potential PET-MAD, and its Berry phases, 2 runs (4 atoms): 22 to 35 s each on 8 vCPUs (AMD EPYC).", "r²SCAN relaxations and elastic bands of a clean wall in our DFT code, with starts or steps proposed by the learned potential PET-MAD (36 atoms): 347 s on 8 vCPUs (AMD EPYC).", "r²SCAN single points in our DFT code, with a search for lower electronic states (36 atoms): 23 s on 8 vCPUs (AMD EPYC).", "PBEsol relaxation of the unit cell in our DFT code, with starts or steps proposed by the learned potential PET-MAD, and its Berry phases, 2 runs (4 atoms): 20 to 31 s each on 8 vCPUs (AMD EPYC).", "PBEsol relaxations and elastic bands of a clean wall in our DFT code, with starts or steps proposed by the learned potential PET-MAD (36 atoms): 177 s on 8 vCPUs (AMD EPYC).", "PBEsol single points in our DFT code, with a search for lower electronic states (36 atoms): 18 s on 8 vCPUs (AMD EPYC)."]}